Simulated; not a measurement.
{"formula": "TaW5", "space_group": "Cmmm", "property": "Bader charges", "method": {"name": "r²SCAN, with Bader's analysis of the density", "program": "our DFT code", "known_error": "In our tests on over 100 crystals, our DFT code's and VASP's mean charges of an element differed by 0.01 e in the median, and by about 0.3 e at most, in perchlorates, where our DFT code's match a calculation with all the electrons."}, "notes": ["Sites are numbered by element in the order of the structure's list, and are given only where an element's atoms differ by 0.05 e or more.", "A Bader charge is not an oxidation state: in a salt it's usually smaller, and in an alloy it also counts how the atoms share the space.", "Our own script averages the atoms' charges, and gives any maximum of the density on a bond between two like atoms of a non-metal or metalloid to those atoms.", "Electrons between the atoms, as in an electride, count as an atom's unless the density has a maximum there.", "The values leave out spin–orbit coupling."], "structure": {"cell": {"a": 4.506, "b": 9.568, "c": 4.505}, "sites": [["Ta", "2a", 0, 0, 0], ["W", "2c", 0.5, 0, 0.5], ["W", "4i", 0, 0.3313, 0], ["W", "4j", 0, 0.168, 0.5]], "relaxed_in": "r²SCAN", "starting_structure": "a calculated one from the Alexandria database"}, "values": {"mean_charges_e": {"Ta": 0.81, "W": -0.16}, "charges_of_unlike_sites_e": {"W1": -0.11, "W2": -0.17, "W3": -0.18}, "mean_basin_volumes_Å3": {"Ta": 13.9, "W": 16.6}}, "ground_state": {"method": "r²SCAN", "program": "our DFT code", "energy_above_hull_meV_per_atom": 0, "magnetic_order": "none"}, "run_times": {"this_property": ["Our DFT code, r²SCAN single point with Bader charges (6 atoms, 972 k-points): 43 s on 4 vCPUs (AMD EPYC)."]}}